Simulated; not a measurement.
{"formula": "ScRh2Sb", "space_group": "P4/mmm", "property": "Mössbauer parameters", "of": {"nucleus": "121Sb"}, "method": {"name": "r²SCAN", "program": "dft", "known_error": "In our tests its isomer shifts missed 16 measured ones by 0.5 mm/s on average, and its quadrupole couplings missed 83 measured ones of various elements, three of them Sb's, by 10% in the median."}, "notes": ["The parameters are for atoms at rest. Velocities are for the γ ray of 37.13 keV. The coupling is eQVzz, for the ground level's tabulated quadrupole moment Q of −543 mb (Stone, IAEA, INDC(NDS)-0833, 2021).", "The isomer shift is against InSb, from the density at the nucleus by a straight line that is fitted to the measured shifts of 16 sites. In our tests that line put InSb itself at +0.47 mm/s, and not at zero. How well it ranks similar crystals hasn't been tested.", "Spin–orbit coupling is left out, which can move the gradients at and beside Sb. In our tests it moved some heavy elements' by next to nothing, and Bi's in Bi₂Se₃ by over half."], "caution": "The crystal's structure or ground state is in some doubt; see the notes after the results.", "structure": {"cell": {"a": 4.258, "c": 3.676}, "sites": [["Sc", "1a", 0, 0, 0], ["Rh", "2e", 0, 0.5, 0.5], ["Sb", "1c", 0.5, 0.5, 0]], "relaxed_in": "r²SCAN", "starting_structure": "a calculated one from the Open Quantum Materials Database"}, "values": {"sites": {"Sb": {"isomer_shift_mm_per_s": 1.88, "quadrupole_coupling_mm_per_s": -2.93, "Vzz_1e21_V_per_m2": 6.68, "asymmetry": 0, "Vzz_axis": "along c"}}}, "ground_state": {"method": "r²SCAN", "program": "dft", "energy_above_hull_meV_per_atom": 90, "magnetic_order": "none"}, "notes_on_the_results": {"notes": ["By Löwdin's projections, Sb's valence shell holds 1.54 s and 3.44 p electrons, of which the p orbital along the axis of Vzz holds 1.08 electrons, and the two across it 1.18 each on average. These counts move charge from anions to cations, so they compare only between sites with like neighbours, and to about 0.03 electron. In our tests an imbalance of under 0.2 electron followed the gradient poorly. In a few test crystals an s electron was worth about −19 mm/s of shift, and a p electron +1.", "The remaining notes are on the crystal's structure and ground state.", "Another structure of this formula, one from OQMD in space group I4/mmm, lies 64 meV per atom below the crystal."]}, "run_times": {"this_property": ["r²SCAN single point with electric field gradients (4 atoms, 15,162 k-points): 15 s on 16 vCPUs (Intel Xeon).", "r²SCAN single point with electric field gradients (4 atoms, 5,880 k-points): 28 s on 4 vCPUs (Intel Xeon).", "r²SCAN single point (4 atoms, 3,146 k-points): 50 s on 4 vCPUs (Intel Xeon).", "Together these used 9.2 vCPU-minutes."]}}